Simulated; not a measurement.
{"formula": "Zn2GeSiN4", "space_group": "I-42m", "property": "piezoelectric response", "method": {"name": "r²SCAN, from the Berry phases and stresses of strained cells, the Born charges and the vibrations at Γ, at 0 K", "program": "dft", "known_error": "In our tests of r²SCAN on three crystals like wurtzite, d₃₃ was 2 to 20% from the measured one, and a soft crystal's coefficients, or those whose electrons' and atoms' parts largely cancel, can be much further off."}, "notes": ["The coefficients are the independent ones of one domain, in Voigt's notation, with x along a and y in the plane of a and b. e is for a held strain, and d for a free crystal. Both change sign in the inverted crystal.", "The remaining notes are on the crystal's structure and ground state.", "The gap in r²SCAN is typically 20 to 30% too narrow, by our tests."], "caution": "Some of these results are doubtful; see the notes after them.", "values": {"largest_longitudinal_e_C_per_m2": 0.38, "largest_longitudinal_d_pC_per_N": 1.2, "largest_shear_d_pC_per_N": 2.3, "size_of_hydrostatic_d_pC_per_N": 0.0, "largest_longitudinal_g_mV_m_per_N": 14.4, "largest_thickness_coupling_k2_percent": 0.4, "largest_shear_thickness_coupling_k2_percent": 0.9, "largest_clamped_film_e31f_C_per_m2": 0.33, "largest_harvesting_figure_GPa": 1.3, "e_C_per_m2": {"e14": -0.33, "e36": -0.32}, "d_pC_per_N": {"d14": -2.3, "d36": -1.7}, "elastic_constants_GPa": {"C11": 297, "C12": 175, "C13": 151, "C33": 311, "C44": 146, "C66": 183}}, "structure": {"cell": {"a": 4.309, "c": 9.227}, "sites": [["Zn", "4d", 0, 0.5, 0.25], ["Ge", "2a", 0, 0, 0], ["Si", "2b", 0, 0, 0.5], ["N", "8i", 0.2383, 0.2383, 0.3919]], "relaxed_in": "r²SCAN", "starting_structure": "a calculated one from the Alexandria database"}, "ground_state": {"method": "r²SCAN", "program": "dft", "energy_above_hull_meV_per_atom": 73, "magnetic_order": "none"}, "notes_on_the_results": {"notes": ["The longitudinal e is largest in size along (x, y, z) = (0.58, 0.58, 0.58), at −0.38 C/m². Of that, +1.04 comes from the electrons with the atoms held, and −1.42 from the atoms' shifts.", "A plate's most nearly longitudinal thickness vibration has a coupling k² of up to 0.4%, with the plate's normal along (x, y, z) = (0.56, 0.56, 0.61). Along it, the static permittivity with the cell held is 9.5, and the stiffness against stretching is 416 GPa. A shear thickness vibration's k² is up to 0.9%, with the normal along the lattice's [110]. Its motion is along (x, y, z) = (0.00, 0.00, 1.00), with an e of 0.33 C/m² in size and a stiffness at zero field of 146 GPa. The static permittivity along that normal is 9.8.", "In a film that its substrate holds in the plane, the transverse coefficient e₃₁,f, which is the charge on its faces for a stretch in the plane, is up to 0.33 C/m² in size, with the film's normal along a. With that normal, e₃₁,f is −0.33 C/m² for a stretch along (x, y, z) = (0.00, 0.71, 0.71), against +0.33 for one across that. Of the −0.33, +0.92 comes from the electrons with the atoms held, and −1.25 from the atoms' shifts, to which the vibration at 755 cm⁻¹ (69% N and 30% Si, by kinetic energy) gives −0.63. The harvesting figure e₃₁,f²/ε is up to 1.3 GPa, with the normal along c, where e₃₁,f is 0.32 C/m² in size and the film's relative permittivity is 8.9.", "In size, the largest longitudinal d is 1.2 pC/N, along (x, y, z) = (0.58, 0.58, 0.58). The largest voltage coefficient g of a plate with electrodes on its faces, which is d over the free crystal's permittivity, both along its normal, is 14.4 mV m/N, along (x, y, z) = (0.57, 0.57, 0.59). The largest shear coefficient of any cut is 2.3 pC/N in size, with the field along a, and the shear in the plane normal to the field. The crystal isn't polar, so an equal pressure on all sides gives no polarisation.", "The electrons' and the atoms' parts largely cancel, so e and the figures that follow from it are rough.", "The remaining notes are on the crystal's structure and ground state.", "Another structure of this formula, one from the Materials Project in space group P2_1, lies 67 meV per atom below the crystal."]}, "run_times": {"this_property": ["r²SCAN DFPT Γ-point phonons, permittivity and Born charges with their ground state (8 atoms, 200 k-points, further k-points of its own for the field's response): 21 s on 16 vCPUs (Intel Xeon).", "r²SCAN single point with Berry-phase polarisation, 5 runs (8 atoms, 6×6×6 k-mesh): 13 to 25 s each on 4 vCPUs (Intel Xeon), summing to 91 s.", "Together these used 12 vCPU-minutes."]}}